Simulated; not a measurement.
{"formula": "K3Na3CuBr8", "space_group": "C2/m", "property": "altermagnetism and spin splitting", "method": {"name": "r²SCAN+U+rVV10 (U = 3 eV on Cu)", "program": "dft", "known_error": "Its classing of a given order agreed with a second analysis for all 137 antiferromagnets in our tests, so it is as sure as the calculated order and structure."}, "notes": ["These values belong to the calculated collinear order, which may well not be the real one, and another order would have others.", "The remaining notes are on the crystal's structure and ground state.", "In our tests on five chlorides and bromides, the gap in r²SCAN with a U was up to 1.5 eV too narrow.", "r²SCAN+U+rVV10 can choose the wrong magnetic order, or give one to a crystal that really has none.", "With a U, an order of the d orbitals can distort a crystal far more than it really does."], "caution": "The crystal's structure or ground state is in some doubt; see the notes after the results.", "values": {"is_altermagnet": false, "largest_spin_moment_within_a_sphere_μB": 0.51}, "structure": {"cell": {"a": 14.827, "b": 8.382, "c": 8.899, "beta": 123.93}, "sites": [["K", "2a", 0, 0, 0], ["K", "4e", 0.25, 0.25, 0], ["Na", "2d", 0, 0.5, 0.5], ["Na", "4f", 0.25, 0.25, 0.5], ["Cu", "2c", 0, 0, 0.5], ["Br", "4i", 0.2604, 0, 0.2788], ["Br", "4i", 0.2603, 0, 0.7385], ["Br", "8j", 0.0076, 0.2105, 0.312]], "relaxed_in": "r²SCAN+U+rVV10 (U = 3 eV on Cu)", "starting_structure": "a calculated one from the Alexandria database"}, "ground_state": {"method": "r²SCAN+U+rVV10", "program": "dft", "energy_above_hull_meV_per_atom": 45, "magnetic_order": "antiferromagnetic", "kind_of_order_is_decided_in_this_method": false}, "notes_on_the_results": {"notes": ["In the calculated order, spins are opposed in all of the Cu–Cu pairs at 8.38 Å and in half at 8.52 Å. The real crystal's pattern can be another.", "It isn't an altermagnet, since a translation takes one spin's atoms to the other's, which makes the two spins' bands the same at every k-point. None of the orders that were searched is one.", "The remaining notes are on the crystal's structure and ground state.", "The crystal's relaxation began in space group R-3m with 15 atoms in the primitive cell, and didn't keep that symmetry.", "The magnetic order is undecided, since the lowest states are too close to rank with confidence. The spins lie 8.4 Å or more apart and hardly couple, so they would be paramagnetic at all but the lowest temperatures.", "The gap depends on the order: in r²SCAN+U+rVV10 and on the same k-points, another state, with a net moment of 1.0 μB per formula unit, has a gap that is 0.05 eV narrower."]}}